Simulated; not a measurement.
{"formula": "Li2Tm3Ge3", "space_group": "Cmcm", "property": "plasma frequency and Fermi velocity", "method": {"name": "r²SCAN", "program": "Our DFT code and BoltzTraP2 26.3.1", "known_error": "In our tests on 28 metals, its plasma frequencies missed the measured ones by 13% in the median and were mostly too high, most of all in the magnets Fe and FeSn, at 1.7 and 2.6 times the measured."}, "notes": ["BoltzTraP2 interpolated the bands from 303 irreducible k-points. The sums over the Fermi surface are at 300 K, without spin–orbit coupling. The plasma frequency is Drude's, unscreened. All electrons are taken to have one mean free path λ, which isn't calculated. Correlations that make electrons heavier are left out.", "These are the figures of the magnetic order that is given, and can change much with that order.", "The remaining notes are on the crystal's structure and ground state.", "Tm is calculated as trivalent, with its 4f electrons held in the core, so their moment and levels are left out. Its PAW file is pslibrary's, regenerated with an added f projector that was set by agreement with VASP.", "r²SCAN can give a metal moments that are too large, or that the real one lacks, and can choose the wrong order."], "caution": "The crystal's structure or ground state is in some doubt; see the notes after the results.", "structure": {"cell": {"a": 4.146, "b": 11.105, "c": 13.917}, "sites": [["Li", "8f", 0, 0.2205, 0.0788], ["Tm", "4c", 0, 0.6387, 0.25], ["Tm", "8f", 0, 0.0721, 0.617], ["Ge", "4c", 0, 0.3315, 0.25], ["Ge", "8f", 0, 0.4011, 0.5452]], "relaxed_in": "r²SCAN", "starting_structure": "a calculated one from the Materials Project"}, "values": {"plasma_frequency_eV": 1.72, "rms_fermi_velocity_1e5_m_per_s": 3.19, "resistivity_times_mean_free_path_1e-16_ohm_m2": 56.1, "lowest_plasma_frequency_eV": 1.2, "highest_plasma_frequency_eV": 2.04, "resistivity_times_mean_free_path_along_best_axis_1e-16_ohm_m2": 40.6, "resistivity_times_mean_free_path_along_worst_axis_1e-16_ohm_m2": 106, "spin_polarisation_of_current_percent": 37}, "ground_state": {"method": "r²SCAN", "program": "our DFT code", "energy_above_hull_meV_per_atom": 86, "magnetic_order_without_4f_moments": "ferromagnetic", "kind_of_order_is_decided_in_this_method": false}, "notes_on_the_results": {"notes": ["The plasma frequency is 2.04 eV along a, 1.81 along b and 1.20 along c, with a root mean square of 1.72.", "The resistivity times λ is 40.6 × 10⁻¹⁶ Ω m² along a, 51.5 along b and 106 along c, with a harmonic mean of 56.1.", "The mean plasma frequency is 1.42 eV for the majority spin and 0.97 eV for the minority spin, which add in squares. In these sums the two spins have 0.14 and 0.08 states per eV and atom, with root-mean-square velocities of 3.31 and 2.96 × 10⁵ m/s. With one relaxation time, the current's spin polarisation is 37%, in favour of the majority spin.", "The remaining notes are on the crystal's structure and ground state.", "The magnetic order is undecided, since a rougher run with opposed spins, which are slight within the atomic spheres, ended near or below parallel spins and wasn't followed up."]}, "run_times": {"this_property": ["Our DFT code, r²SCAN single point with band energies, 5 runs (16 atoms, 288 k-points, spin-polarised): from 33 s (bands at 60 k-points) to 87 s (bands at 320 k-points) on 16 vCPUs (AMD EPYC), summing to 5.1 min.", "BoltzTraP2, band interpolation and Boltzmann transport, 3 runs (16 atoms): from 3 s (15 bands, 60 irreducible k-points) to 3 s (16 bands, 303 irreducible k-points) on 4 vCPUs (AMD EPYC), summing to 9 s.", "Together these used 83 vCPU-minutes."]}}